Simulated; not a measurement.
{"formula": "Ag2(NO3)Br", "space_group": "Pnma", "property": "point defect", "of": {"defect": "interstitial H"}, "method": {"name": "HSE06 supercell at one k-point, with the atoms held where r²SCAN left them after a search in PBEsol, and corrected for its size", "program": "VASP 6.6.1, with our DFT code for the band gap and the permittivities, and pydefect 0.10.1 for the correction"}, "notes": ["Only its likeliest places were calculated, so a lower one may have been missed. Only the nearest neighbours are listed, so longer bonds may be left out.", "The remaining notes are on the crystal's structure and ground state.", "r²SCAN puts Cu's and Ag's filled d levels too high, so such a compound's gap is typically 0.8 to 1.5 eV too narrow, and can close."], "caution": "Some of these results are doubtful; see the notes after them.", "structure": {"cell": {"a": 6.734, "b": 5.08, "c": 13.001}, "sites": [["Ag", "4c", 0.1399, 0.25, 0.2486], ["Ag", "4c", 0.2599, 0.25, 0.9733], ["N", "4c", 0.1456, 0.25, 0.6489], ["Br", "4c", 0.3885, 0.25, 0.4105], ["O", "4c", 0.2882, 0.25, 0.7102], ["O", "8d", 0.0719, 0.0363, 0.6178]], "relaxed_in": "r²SCAN", "starting_structure": "a measured one from the Crystallography Open Database"}, "values": {"host_band_gap_eV": 3.12, "stable_charges": [1, -1], "transition_levels": [{"charges": "+1/-1", "above_valence_band_eV": 2.08, "below_conduction_band_eV": 1.04}]}, "ground_state": {"method": "r²SCAN", "program": "our DFT code", "energy_above_hull_meV_per_atom": 0, "magnetic_order": "none"}, "notes_on_the_results": {"notes": ["By its imaginary polar vibration the perfect crystal would distort at 0 K, and these numbers are for the undistorted form.", "Charges from +3 to −1 were calculated, in a supercell of 112 atoms whose images lie 12.2 Å apart. There, at one mean-value k-point, away from Γ, VASP relaxed 20 defect structures with PBEsol, and then, with r²SCAN, the best at each charge that the defect held. A relaxation stops, often at its first step in the second functional, once it is predicted to gain under 4 meV more in the first or 8 meV in the second, and that gain is counted. One that runs out of steps may have up to 50 meV left. The size correction (after Kumagai and Oba) uses a static permittivity taken as 9.4 to 9.7 by axis. In our DFT code's perturbation theory with r²SCAN a polar vibration is imaginary, at 61i cm⁻¹, so the crystal has no static permittivity of its own, and that vibration is taken as real and very soft.", "VASP then ran HSE06 on three of the defect's structures and on the perfect cell, with the atoms held. Those are the states that were stable in r²SCAN or might become so, and the hybrid hasn't tested any other charge. The valence-band top is the perfect cell's highest level, moved by r²SCAN's step from its k-point to the true top, and the gap of 3.1 eV is HSE06's by our DFT code.", "As the Fermi level rises through the gap, the defect's charge goes from +1 to −1. (+1/−1) lies 2.08 eV above the valence-band top and 1.04 eV below the conduction-band bottom. It takes more than one electron at once (negative U), and there the charge 0 lies 0.11 eV higher.", "Counting from the valence-band top, the study from r²SCAN's energies, in the same gap, has (+1/0) at 1.76 eV; (0/−1) unsettled at 2.07 eV. That study's energy at a charge of 0 isn't plain r²SCAN's, whose self-interaction tends to spread a carrier. The trapped electron's energy is taken from its orbital, as calculated in the same structure without that carrier. Not all of that study's levels are settled.", "At a charge of +1, it has 1 O at 1.02 Å, and one Ag atom has moved 1.3 Å away from it. At a charge of −1, it has 1 N at 1.03 Å.", "At a charge of 0, HSE06 leaves a force of 1.7 eV/Å, net of any in the perfect cell, on an atom of a localised state that misses being stable by 0.11 eV, so that state might gain up to some tenths of an eV by relaxing. With self-interaction taken out, the study in r²SCAN traps an electron 1.36 eV from the conduction-band bottom, at a charge of 0. Methods can differ by half an eV or more on such a carrier, even on one structure.", "HSE06 often makes so wide a gap too narrow, by a few tenths of an eV or, in the widest, by over 2 eV, so levels may lie further from one edge or both than is given, and one just inside the true gap may be missed."], "on_the_method": {"known_error": "This sort of defect wasn't checked systematically, but donors' levels deeper than 0.1 eV were 0.3 eV from measured ones on average, and anion vacancies' 0.5 eV."}}, "run_times": {"this_property": ["Our DFT code, r²SCAN single point (28 atoms, 24 k-points): 21 s on 4 vCPUs (AMD EPYC).", "Our DFT code, r²SCAN single point (28 atoms, 80 k-points): 11 s on 16 vCPUs (AMD EPYC).", "Our DFT code, HSE06 single point with band energies (28 atoms, 30 k-points, bands at 3 k-points): 4.2 min on 16 vCPUs (AMD EPYC).", "Our DFT code, r²SCAN single point with band energies (28 atoms, 64 k-points, bands at 4 k-points): 11 s on 16 vCPUs (AMD EPYC).", "Our DFT code, r²SCAN DFPT Γ-point phonons, permittivity and Born charges with their ground state (28 atoms, 32 k-points, further k-points of its own for the field's response): 2.0 min on 16 vCPUs (AMD EPYC).", "pydefect, finite-size charge corrections, 35 runs: 2 to 6 s each on 4 vCPUs, summing to 1.9 min.", "Its runs, timed or not, include those on the perfect crystal, and the semilocal search for the defect's structures."]}}